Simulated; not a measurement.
{"formula": "SrAgZn2Ge", "space_group": "Imm2", "property": "optical response and colour of a metal", "method": {"name": "r²SCAN", "program": "dft", "known_error": "In our tests on 21 metals, its reflectance near 633 nm missed the measured one by 4 percentage points in the median, but by 19 to 28 in copper, TiN and AuAl₂, and in an earlier test by 38 in VN."}, "notes": ["The spectrum is that of independent particles, without local fields or spin–orbit coupling. The free electrons' damping isn't calculated, but taken as 0.1 eV. The transitions between bands are smeared by 0.1 eV, and their lifetimes, which would smooth peaks and dips, are left out.", "A reflectance is a flat surface's at normal incidence, and the colour is that of its mirror reflection in daylight. They and ε are means over polarisations. The film is free-standing and has that mean ε, and the sunlight is AM1.5G. The sphere is far smaller than the wavelength, and a value for a range is a mean over photon energy. The dip is the lowest clear local minimum from 390 to 750 nm, and its place is only rough.", "r²SCAN puts the filled d bands of Ag too high, so any transitions from them begin too low, in a true metal by some tenths of an eV.", "The lowest plasmon is taken as the first energy at which ε₁ rises through zero with an ε₂ under 2, or under 5 if that zero is sharp. The strongest peak of energy loss can lie far higher. Over 8 eV ε₁ often grazes zero, so the plasmon can be many eV wide, and another zero could have counted. Its energy hasn't been tested against measurement."], "structure": {"cell": {"a": 4.339, "b": 4.464, "c": 10.68}, "sites": [["Sr", "2a", 0, 0, 0], ["Ag", "2b", 0, 0.5, 0.2546], ["Zn", "2a", 0, 0, 0.6185], ["Zn", "2b", 0, 0.5, 0.7524], ["Ge", "2a", 0, 0, 0.3847]], "relaxed_in": "r²SCAN", "starting_structure": "a calculated one from the Alexandria database"}, "values": {"unscreened_plasma_energy_of_free_electrons_eV": 5.28, "least_unscreened_plasma_energy_over_polarisations_eV": 4.63, "polarisation_of_plasmon_and_onset": "along c", "lowest_plasmon_eV": 11.88, "interband_onset_eV": null, "reflectance_percent": {"450 nm": 53, "550 nm": 52, "633 nm": 52, "650 nm": 51}, "permittivity_at_633_nm": {"ε1": 0.6, "ε2": 17}, "dip_in_reflectance": {"wavelength_nm": 500, "reflectance_percent": 49}, "interband_ε2": {"0.5 eV": 21, "0.75 eV": 19, "1 eV": 11, "1.25 eV": 14, "1.5 eV": 16, "2 eV": 17, "3 eV": 14, "5 eV": 5.1}, "colour_CIELAB": {"L*": 77, "a*": 2, "b*": -1, "C*": 2}, "sunlight_absorbed_by_an_opaque_piece_percent": 43, "daylight_through_a_10_nm_film_percent": 30, "width_of_hyperbolic_range_eV": 0.0, "absorption_of_a_small_sphere_in_water_um2_per_um3": {"400 to 700 nm": 17, "700 to 1350 nm": 7.3}, "mean_interband_ε2_from_800_to_2500_nm": 16}, "ground_state": {"method": "r²SCAN", "program": "dft", "energy_above_hull_meV_per_atom": 67, "magnetic_order": "none"}, "notes_on_the_results": {"notes": ["The free electrons' plasma energy is 5.28 eV (4.6 along a, 4.7 along b and 6.4 along c). The plasmon is given for light polarised along c, where the crystal conducts best. That polarisation's ε₁ first rises through zero at 4.02 eV, but with an ε₂ of 7.3 that is too damped to count as a plasmon. The lowest zero that is sharp, or has little loss, is the plasmon at 11.88 eV.", "Up to 8 eV, the mean ε₂ of the transitions between bands has local peaks of 22 at 0.4 eV, 17 at 2.0 eV and 19 at 2.7 eV. For light polarised along c, the ε₂ of the transitions between bands is already over 1 at 0.3 eV, the lowest energy that is looked at, so no onset is given. A clear window, in which it stays under 1 just above the plasmon, is looked for only where the plasmon lies under 5 eV.", "At 633 nm, by axis, ε is 3.3 + 19i along a, 4.2 + 16i along b and −5.7 + 17i along c. Depending on the polarisation, it reflects 50% along a, 47% along b and 59% along c, a contrast of 12 points.", "The absorption of a small sphere of it in water has no strong, clear peak between 0.5 and 5 eV, but rises to 103 μm² per μm³ by 5 eV. The sphere's plasmon needs ε₁ near −3.5 and a small ε₂.", "From 1.01 eV to 2.93 eV, ε₁ is negative for one polarisation and positive for another, and that is the widest of several such stretches. But to count as hyperbolic it has to be larger in size than ε₂ in both, and no such range is 0.05 eV wide. Within that stretch it comes nearest at 2.48 eV, where ε is 13 + 16i along a, 3.9 + 12i along b and −6.6 + 7.7i along c."]}, "run_times": {"this_property": ["r²SCAN single point with independent-particle optics (5 atoms, 576 k-points, 71 bands, k·p interpolation between the k-points): 84 s on 4 vCPUs (AMD EPYC)."]}}